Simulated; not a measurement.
{"formula": "Fe4Ni5Pt", "space_group": "C2/m", "property": "relaxed structure and formation energy", "method": {"name": "r²SCAN", "program": "dft", "known_error": "On magnetic metals in our tests, it missed measured formation enthalpies by 0.08 eV per atom and volumes by 2% on average. Its competing phases and elements may have used any of our builds. Put on one zero, their energies agreed within 0.13 meV per atom in nine of ten, but about one magnetic run in fifty ended in another state."}, "notes": ["A learned potential took the relaxation's first steps, and DFT finished it. No distortion of lower symmetry was looked for, except any that an order of spins or orbitals brings, so the crystal may be unstable against one.", "The values with spin–orbit coupling rest on a further run, with no atom moved and the spins started along c. All the others leave it out.", "The hull is built from a list of measured and predicted phases of these elements, in the same method. Most of those were relaxed by a learned potential and then loosely by DFT, which in a few left the potential's cell as it was.", "In our tests the cohesive energies of 22 transition metals missed by 0.4 eV per atom on average, and a compound carries its elements' errors in proportion.", "The states at the Fermi level are averaged over about 0.1 eV.", "A label such as Fe1 counts that element's sites, in the structure's order.", "The formation energy is relative to ferromagnetic bcc Fe, ferromagnetic fcc Ni and fcc Pt.", "Our list of phases has no other structure of this formula, so none was compared.", "r²SCAN puts the magnetic metals Cr, Fe and Co too low in energy beside many of their compounds, so one that has been made can seem unstable, most of all where that element is among its competing phases. In our tests, the formation energies of CoSb, Co₂P, Zr₂Co, HfCo₂, FeGe, FeSi and Cr₃Si lay about 0.1 to 0.2 eV per atom above measured ones, but those of Pt's alloys with Cr or Fe (CrPt₃, FePt, FePt₃ and Fe₃Pt) lay about as far below.", "r²SCAN can give a metal moments that are too large, or that the real one lacks, and can choose the wrong order."], "values": {"formation_energy_eV_per_atom": -0.151, "energy_above_hull_meV_per_atom": 20, "cohesive_energy_eV_per_atom": 4.91, "band_gap_eV": 0.0, "states_at_fermi_level_per_eV_per_atom": 0.6, "unenhanced_sommerfeld_coefficient_mJ_per_K2_per_mol_of_atoms": 1.41, "density_g_per_cm3": 10.17, "volume_Å3_per_atom": 11.63, "magnetic_order": "ferromagnetic", "kind_of_order_is_decided_in_this_method": true, "net_moment_μB_per_formula_unit": 15.89, "formation_energy_with_spin_orbit_eV_per_atom": -0.149, "band_gap_with_spin_orbit_eV": 0.0, "states_at_fermi_level_with_spin_orbit_per_eV_per_atom": 0.59, "dimensions_of_bonding": 3, "is_polar": false, "nearest_neighbours_Å": {"Fe–Ni": 2.44, "Ni–Ni": 2.5, "Ni–Pt": 2.55}, "neighbours": {"Fe1": "7 Ni at 2.46 to 2.58 Å, 4 Fe (2 at 2.47 and 2 at 2.58 Å) and 1 Pt at 2.61 Å [cuboctahedron]", "Fe2": "8 Ni at 2.44 to 2.66 Å, 2 Fe at 2.58 Å and 2 Pt at 2.60 Å [cuboctahedron]", "Ni1": "6 Ni (4 at 2.53 and 2 at 2.54 Å), 4 Fe at 2.54 Å and 2 Pt at 2.55 Å [cuboctahedron]", "Ni2": "7 Fe at 2.47 to 2.56 Å and 5 Ni (2 at 2.50, 1 at 2.54 and 2 at 2.55 Å) [cuboctahedron]", "Ni3": "6 Fe at 2.44 to 2.66 Å, 4 Ni (2 at 2.50 and 2 at 2.53 Å) and 2 Pt at 2.58 Å [cuboctahedron]", "Pt": "6 Ni (2 at 2.55 and 4 at 2.58 Å) and 6 Fe (4 at 2.60 and 2 at 2.61 Å) [cuboctahedron]"}, "shortest_distances_of_other_pairs_Å": {"Pt–Pt": 3.58}, "lowest_mixture_of_other_formulas": [{"formula": "FeNi3", "space_group": "Pm-3m", "share_of_atoms": 0.4, "formation_energy_eV_per_atom": -0.13, "structure_is_from": "the Materials Project"}, {"formula": "Fe2NiPt", "space_group": "P4/mmm", "share_of_atoms": 0.4, "formation_energy_eV_per_atom": -0.246, "structure_is_from": "Alexandria"}, {"formula": "FeNi", "space_group": "P4/mmm", "share_of_atoms": 0.2, "formation_energy_eV_per_atom": -0.105, "structure_is_from": "the Materials Project"}], "energy_above_that_mixture_meV_per_atom": 20}, "structure": {"cell": {"a": 12.998, "b": 3.577, "c": 5.103, "beta": 101.46}, "sites": [["Fe", "4i", 0.2051, 0, 0.6007], ["Fe", "4i", 0.3954, 0, 0.1856], ["Ni", "2a", 0, 0, 0], ["Ni", "4i", 0.1991, 0, 0.0983], ["Ni", "4i", 0.398, 0, 0.7087], ["Pt", "2c", 0, 0, 0.5]], "relaxed_in": "r²SCAN", "before_relaxation": {"source": "a calculated one from the Alexandria database", "space_group": "C2/m", "cell": {"a": 13.1, "b": 3.591, "c": 5.133, "beta": 101.38}, "sites": [["Fe", "4i", 0.2042, 0, 0.5999], ["Fe", "4i", 0.3956, 0, 0.1863], ["Ni", "2a", 0, 0, 0], ["Ni", "4i", 0.2004, 0, 0.1002], ["Ni", "4i", 0.3968, 0, 0.7058], ["Pt", "2c", 0, 0, 0.5]]}}, "run_times": {"relaxation_and_ground_state": ["The learned potential PET-OMat, first guess at the structure, which DFT may not use (10 atoms): 7 s on 4 vCPUs (AMD EPYC).", "r²SCAN single point, 2 runs (10 atoms): 15 s (100 k-points, spin-polarised) and 18 s (405 k-points, light settings) on 4 vCPUs (AMD EPYC).", "r²SCAN single point, 33 runs (spin-polarised): from 10 s (10 atoms, 392 k-points, light settings) to 84 s (40 atoms, 120 k-points, light settings) on 16 vCPUs (AMD EPYC), summing to 16 min.", "r²SCAN relaxation, 4 runs (spin-polarised): from 23 s (10 atoms, 360 k-points, 5 steps) to 63 s (20 atoms, 168 k-points, 6 steps) on 16 vCPUs (AMD EPYC), summing to 3.0 min.", "r²SCAN single point with band energies, 2 runs (10 atoms, 768 k-points, bands at 270 k-points, spin-polarised): 40 to 43 s each on 16 vCPUs (AMD EPYC).", "r²SCAN single point with density of states (10 atoms, 196 k-points, 1,568-point k-mesh for the density of states, spin-polarised): 21 s on 16 vCPUs (AMD EPYC).", "r²SCAN+SOC single point with density of states (10 atoms, 196 k-points, 1,568-point k-mesh for the density of states): 60 s on 16 vCPUs (AMD EPYC).", "Together these used 5.8 vCPU-hours."]}}